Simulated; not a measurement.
{"formula": "BaGa2O3S", "space_group": "Imm2", "property": "large polarons", "method": {"name": "r²SCAN, by Fröhlich's model and Feynman's solution of it, from the band masses, the Born charges and the vibrations at Γ", "program": "dft", "known_error": "In our tests on six simple semiconductors and halides, the electrons' coupling lay within 20% of the value that follows from measurements in five (listed by Devreese, arXiv:cond-mat/0004497) and was half of it in CuCl (whose measured phonon we took from memory), and holes, edges of d or f bands and compounds of Pb, Bi or Po weren't tested."}, "notes": ["Masses are in electron masses, at the polar phonons' energy from each band edge, and α is the Fröhlich coupling. The model leaves out short-range forces, which can trap a carrier whatever its α.", "Here k is in the reciprocal vectors of the cell that is given.", "The remaining notes are on the crystal's structure and ground state.", "The gap in r²SCAN is typically 20 to 30% too narrow, by our tests."], "structure": {"cell": {"a": 8.958, "b": 9.914, "c": 5.508}, "sites": [["Ba", "2a", 0, 0, 0], ["Ba", "2b", 0, 0.5, 0.3277], ["Ga", "8e", 0.195, 0.1878, 0.488], ["O", "4d", 0, 0.2013, 0.388], ["O", "8e", 0.2178, 0.1717, 0.8188], ["S", "4c", 0.3041, 0, 0.3302]], "relaxed_in": "r²SCAN", "starting_structure": "a calculated one, made by putting other elements into a structure from the Materials Project or the Crystallography Open Database and relaxing it with the learned potential PET-OMat"}, "values": {"electron_frohlich_coupling": 2.13, "electron_polaron_binding_meV": 85, "electron_polaron_mass_m_e": 0.54, "hole_frohlich_coupling": null, "hole_polaron_binding_meV": null, "hole_polaron_mass_m_e": null, "mean_longitudinal_polar_phonon_meV": 39}, "ground_state": {"method": "r²SCAN", "program": "dft", "energy_above_hull_meV_per_atom": 14, "magnetic_order": "none"}, "notes_on_the_results": {"notes": ["ε∞ is 3.77 and ε₀ is 11.8, and 1/ε∞ − 1/ε₀, as a mean over directions, is 0.178. The longitudinal polar modes that screen most lie between 15 and 90 meV. One mean stands for them only roughly.", "Electrons, at Γ: the conductivity mass is 0.36, and α uses ⟨√m⟩² = 0.36. Summed over the polar modes, α is 2.13, and with a mean phonon of 39 meV the length √(ħ/2mω) is 16.5 Å. The polaron is bound by 85.1 meV, and its mass is 0.54.", "Holes, at a point near k = (0.63, 0.27, 0.01): the conductivity mass is 3.2, and α uses ⟨√m⟩² = 4.6. Summed over the polar modes, α is 7.54, and with a mean phonon of 39 meV the length √(ħ/2mω) is 4.6 Å. The polaron is bound by 351 meV, and its mass is 380. With the band's anisotropy, the coupling is taken to add to the polaron's mass as α = 10.15 would in a round band. By direction and band, the masses run from about 1.4 to 17 or more, so one mass stands for them only roughly. The polaron's binding and mass are unsure, since so strongly coupled a carrier may well trap itself and hop, which a large polaron's model doesn't describe. None of these numbers for the holes counts as a value, since in r²SCAN another valley, or a flat stretch of the band, lies within 0.05 eV of their edge, and the model leaves that out."]}, "run_times": {"this_property": ["r²SCAN DFPT Γ-point phonons, permittivity and Born charges with their ground state (14 atoms, 45 k-points, 96-point k-mesh for the field's response in a reduced basis): 85 s on one H100 GPU.", "r²SCAN single point with band energies, 5 runs (14 atoms, 45 k-points): from 16 s (bands at 1 k-point) to 45 s (bands at 56 k-points) on 4 vCPUs, summing to 2.3 min.", "r²SCAN single point with band energies (14 atoms, 45 k-points, bands at 393 k-points): 72 s on 16 vCPUs (AMD EPYC).", "Together these used 28 vCPU-minutes and 85 s of an H100."]}}